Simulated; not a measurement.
{"series": "dissociative adsorption, as the face changes (reaction: CH₃Cl(g) → CH₃* + Cl*; crystal: 4H-SiC; cover of the other sites: H; site: an atom of a step's edge and a top atom bonded to it)", "what_changes": "the face", "about": "These values are gathered from the members' own records, and the series may have further members that aren't given here. A pair of members is compared in the methods that have both. The methods disagree on it if two put it in opposite orders, each by more than any stated margin, and it's otherwise too close to tell if one is within that margin. Signs are counted likewise. A percentage is null where the mean size is within the margin. Agreement between methods doesn't show that they're right.", "quantities": [{"quantity": "the barrier from the lowest earlier minimum on the surface to the saddle, in eV", "methods_and_checks": ["Plane-wave PAW DFT on slabs in the DFT code, with no zero-point terms. A learned potential proposed the structures, r²SCAN+rVV10 converged them, and any other method is a single point on those. This sort of step missed our check against measurements. Against 3 measured activation energies of hydrides' and HCl's sticking on Si(001) and Ge(001), with zero-point terms added and the lowest of our mechanisms for each, r²SCAN+rVV10 was off by 0.33 eV on average (98% of their mean size), and too low in each. On the same structures the error was 0.26 eV (77%) in HSE06-D3(BJ), 0.21 eV (62%) in rev-vdW-DF2, 0.19 eV (57%) in RPBE. An apparent activation energy of sticking is only a rough measure of the saddle's energy from the gas. RPBE has no dispersion term, so can put a state that dispersion binds, as it does a large adsorbed molecule, far too high. The methods' agreement is therefore also counted without it. A value “on a cluster” is a hybrid's on the slab, corrected to the named method on a cluster that is cut from it, and so isn't independent of that hybrid's."], "members": [{"member": "(000-1) with bilayer steps, at an atom of a step's edge and a top atom bonded to it (bare Si and bare C)", "r²SCAN+rVV10": 0.81, "HSE06-D3(BJ)": 1.07, "rev-vdW-DF2": 0.78, "RPBE": 0.82}, {"member": "(0001) with bilayer steps, at an atom of a step's edge and a top atom bonded to it (bare C and bare Si)", "r²SCAN+rVV10": 0.78, "HSE06-D3(BJ)": 1.04, "rev-vdW-DF2": 0.73, "RPBE": 0.74}], "agreement": {"margin": 0.03, "all methods but RPBE": {"on_each_member's_sign": {"agree": 2, "disagree": 0}, "on_each_pair's_order": {"agree": 0, "disagree": 0, "too_close_to_tell": 1}}, "all methods": {"on_each_member's_sign": {"agree": 2, "disagree": 0}, "on_each_pair's_order": {"agree": 0, "disagree": 0, "too_close_to_tell": 1}}, "HSE06-D3(BJ) against r²SCAN+rVV10": {"on_each_member's_sign": {"agree": 2, "disagree": 0}, "on_each_pair's_order": {"agree": 0, "disagree": 0, "too_close_to_tell": 1}, "mean_difference": 0.26, "mean_absolute_difference_as_percent_of_the_mean_size": 32.7, "mean_absolute_difference_in_changes_between_members_as_percent_of_their_mean_size": 0.0}, "rev-vdW-DF2 against r²SCAN+rVV10": {"on_each_member's_sign": {"agree": 2, "disagree": 0}, "on_each_pair's_order": {"agree": 0, "disagree": 0, "too_close_to_tell": 1}, "mean_difference": -0.04, "mean_absolute_difference_as_percent_of_the_mean_size": 5.0, "mean_absolute_difference_in_changes_between_members_as_percent_of_their_mean_size": 66.7}, "RPBE against r²SCAN+rVV10": {"on_each_member's_sign": {"agree": 2, "disagree": 0}, "on_each_pair's_order": {"agree": 0, "disagree": 0, "too_close_to_tell": 1}, "mean_difference": -0.015, "mean_absolute_difference_as_percent_of_the_mean_size": 3.1, "mean_absolute_difference_in_changes_between_members_as_percent_of_their_mean_size": 166.7}}}, {"quantity": "the largest rise on the whole way from the reactants to the products, any desorption included, in eV", "methods_and_checks": ["Plane-wave PAW DFT on slabs in the DFT code, with no zero-point terms. A learned potential proposed the structures, r²SCAN+rVV10 converged them, and any other method is a single point on those. This sort of step missed our check against measurements. Against 3 measured activation energies of hydrides' and HCl's sticking on Si(001) and Ge(001), with zero-point terms added and the lowest of our mechanisms for each, r²SCAN+rVV10 was off by 0.33 eV on average (98% of their mean size), and too low in each. On the same structures the error was 0.26 eV (77%) in HSE06-D3(BJ), 0.21 eV (62%) in rev-vdW-DF2, 0.19 eV (57%) in RPBE. An apparent activation energy of sticking is only a rough measure of the saddle's energy from the gas. RPBE has no dispersion term, so can put a state that dispersion binds, as it does a large adsorbed molecule, far too high. The methods' agreement is therefore also counted without it. A value “on a cluster” is a hybrid's on the slab, corrected to the named method on a cluster that is cut from it, and so isn't independent of that hybrid's."], "members": [{"member": "(000-1) with bilayer steps, at an atom of a step's edge and a top atom bonded to it (bare Si and bare C)", "r²SCAN+rVV10": 0.81, "HSE06-D3(BJ)": 1.07, "rev-vdW-DF2": 0.78, "RPBE": 0.9}, {"member": "(0001) with bilayer steps, at an atom of a step's edge and a top atom bonded to it (bare C and bare Si)", "r²SCAN+rVV10": 0.78, "HSE06-D3(BJ)": 1.04, "rev-vdW-DF2": 0.73, "RPBE": 0.74}], "agreement": {"margin": 0.03, "all methods but RPBE": {"on_each_member's_sign": {"agree": 2, "disagree": 0}, "on_each_pair's_order": {"agree": 0, "disagree": 0, "too_close_to_tell": 1}}, "all methods": {"on_each_member's_sign": {"agree": 2, "disagree": 0}, "on_each_pair's_order": {"agree": 0, "disagree": 0, "too_close_to_tell": 1}}, "HSE06-D3(BJ) against r²SCAN+rVV10": {"on_each_member's_sign": {"agree": 2, "disagree": 0}, "on_each_pair's_order": {"agree": 0, "disagree": 0, "too_close_to_tell": 1}, "mean_difference": 0.26, "mean_absolute_difference_as_percent_of_the_mean_size": 32.7, "mean_absolute_difference_in_changes_between_members_as_percent_of_their_mean_size": 0.0}, "rev-vdW-DF2 against r²SCAN+rVV10": {"on_each_member's_sign": {"agree": 2, "disagree": 0}, "on_each_pair's_order": {"agree": 0, "disagree": 0, "too_close_to_tell": 1}, "mean_difference": -0.04, "mean_absolute_difference_as_percent_of_the_mean_size": 5.0, "mean_absolute_difference_in_changes_between_members_as_percent_of_their_mean_size": 66.7}, "RPBE against r²SCAN+rVV10": {"on_each_member's_sign": {"agree": 2, "disagree": 0}, "on_each_pair's_order": {"agree": 0, "disagree": 0, "too_close_to_tell": 1}, "mean_difference": 0.025, "mean_absolute_difference_as_percent_of_the_mean_size": 8.2, "mean_absolute_difference_in_changes_between_members_as_percent_of_their_mean_size": 433.3}}}, {"quantity": "the saddle's energy from the gas, in eV", "methods_and_checks": ["Plane-wave PAW DFT on slabs in the DFT code, with no zero-point terms. A learned potential proposed the structures, r²SCAN+rVV10 converged them, and any other method is a single point on those. This sort of step missed our check against measurements. Against 3 measured activation energies of hydrides' and HCl's sticking on Si(001) and Ge(001), with zero-point terms added and the lowest of our mechanisms for each, r²SCAN+rVV10 was off by 0.33 eV on average (98% of their mean size), and too low in each. On the same structures the error was 0.26 eV (77%) in HSE06-D3(BJ), 0.21 eV (62%) in rev-vdW-DF2, 0.19 eV (57%) in RPBE. An apparent activation energy of sticking is only a rough measure of the saddle's energy from the gas. RPBE has no dispersion term, so can put a state that dispersion binds, as it does a large adsorbed molecule, far too high. The methods' agreement is therefore also counted without it. A value “on a cluster” is a hybrid's on the slab, corrected to the named method on a cluster that is cut from it, and so isn't independent of that hybrid's."], "members": [{"member": "(000-1) with bilayer steps, at an atom of a step's edge and a top atom bonded to it (bare Si and bare C)", "r²SCAN+rVV10": 0.22, "HSE06-D3(BJ)": 0.4, "rev-vdW-DF2": 0.24, "RPBE": 0.9}, {"member": "(0001) with bilayer steps, at an atom of a step's edge and a top atom bonded to it (bare C and bare Si)", "r²SCAN+rVV10": -0.06, "HSE06-D3(BJ)": 0.15, "rev-vdW-DF2": -0.02, "RPBE": 0.57}], "agreement": {"margin": 0.03, "all methods but RPBE": {"on_each_member's_sign": {"agree": 1, "disagree": 1}, "on_each_pair's_order": {"agree": 1, "disagree": 0}}, "all methods": {"on_each_member's_sign": {"agree": 1, "disagree": 1}, "on_each_pair's_order": {"agree": 1, "disagree": 0}}, "HSE06-D3(BJ) against r²SCAN+rVV10": {"on_each_member's_sign": {"agree": 1, "disagree": 1}, "on_each_pair's_order": {"agree": 1, "disagree": 0}, "mean_difference": 0.195, "mean_absolute_difference_as_percent_of_the_mean_size": 139.3, "mean_absolute_difference_in_changes_between_members_as_percent_of_their_mean_size": 10.7}, "rev-vdW-DF2 against r²SCAN+rVV10": {"on_each_member's_sign": {"agree": 1, "disagree": 0, "too_close_to_tell": 1}, "on_each_pair's_order": {"agree": 1, "disagree": 0}, "mean_difference": 0.03, "mean_absolute_difference_as_percent_of_the_mean_size": 21.4, "mean_absolute_difference_in_changes_between_members_as_percent_of_their_mean_size": 7.1}, "RPBE against r²SCAN+rVV10": {"on_each_member's_sign": {"agree": 1, "disagree": 1}, "on_each_pair's_order": {"agree": 1, "disagree": 0}, "mean_difference": 0.655, "mean_absolute_difference_as_percent_of_the_mean_size": 467.9, "mean_absolute_difference_in_changes_between_members_as_percent_of_their_mean_size": 17.9}}}, {"quantity": "the adsorption energy, in eV", "methods_and_checks": ["Plane-wave PAW DFT on slabs in the DFT code, with no zero-point terms. A learned potential proposed the structures, r²SCAN+rVV10 converged them, and any other method is a single point on those. This sort of step missed our check against measurements. Against 3 measured activation energies of hydrides' and HCl's sticking on Si(001) and Ge(001), with zero-point terms added and the lowest of our mechanisms for each, r²SCAN+rVV10 was off by 0.33 eV on average (98% of their mean size), and too low in each. On the same structures the error was 0.26 eV (77%) in HSE06-D3(BJ), 0.21 eV (62%) in rev-vdW-DF2, 0.19 eV (57%) in RPBE. An apparent activation energy of sticking is only a rough measure of the saddle's energy from the gas. RPBE has no dispersion term, so can put a state that dispersion binds, as it does a large adsorbed molecule, far too high. The methods' agreement is therefore also counted without it. A value “on a cluster” is a hybrid's on the slab, corrected to the named method on a cluster that is cut from it, and so isn't independent of that hybrid's."], "members": [{"member": "(000-1) with bilayer steps, at an atom of a step's edge and a top atom bonded to it (bare Si and bare C)", "r²SCAN+rVV10": -0.59, "HSE06-D3(BJ)": -0.66, "rev-vdW-DF2": -0.54, "RPBE": 0.08, "ωB97M-V on a cluster": -0.64}, {"member": "(0001) with bilayer steps, at an atom of a step's edge and a top atom bonded to it (bare C and bare Si)", "r²SCAN+rVV10": -0.84, "HSE06-D3(BJ)": -0.89, "rev-vdW-DF2": -0.74, "RPBE": -0.17, "ωB97M-V on a cluster": -0.87}], "agreement": {"margin": 0.03, "all methods but RPBE and ωB97M-V on a cluster": {"on_each_member's_sign": {"agree": 2, "disagree": 0}, "on_each_pair's_order": {"agree": 1, "disagree": 0}}, "all methods": {"on_each_member's_sign": {"agree": 1, "disagree": 1}, "on_each_pair's_order": {"agree": 1, "disagree": 0}}, "HSE06-D3(BJ) against r²SCAN+rVV10": {"on_each_member's_sign": {"agree": 2, "disagree": 0}, "on_each_pair's_order": {"agree": 1, "disagree": 0}, "mean_difference": -0.06, "mean_absolute_difference_as_percent_of_the_mean_size": 8.4, "mean_absolute_difference_in_changes_between_members_as_percent_of_their_mean_size": 8.0}, "rev-vdW-DF2 against r²SCAN+rVV10": {"on_each_member's_sign": {"agree": 2, "disagree": 0}, "on_each_pair's_order": {"agree": 1, "disagree": 0}, "mean_difference": 0.075, "mean_absolute_difference_as_percent_of_the_mean_size": 10.5, "mean_absolute_difference_in_changes_between_members_as_percent_of_their_mean_size": 20.0}, "RPBE against r²SCAN+rVV10": {"on_each_member's_sign": {"agree": 1, "disagree": 1}, "on_each_pair's_order": {"agree": 1, "disagree": 0}, "mean_difference": 0.67, "mean_absolute_difference_as_percent_of_the_mean_size": 93.7, "mean_absolute_difference_in_changes_between_members_as_percent_of_their_mean_size": 0.0}, "ωB97M-V on a cluster against r²SCAN+rVV10": {"on_each_member's_sign": {"agree": 2, "disagree": 0}, "on_each_pair's_order": {"agree": 1, "disagree": 0}, "mean_difference": -0.04, "mean_absolute_difference_as_percent_of_the_mean_size": 5.6, "mean_absolute_difference_in_changes_between_members_as_percent_of_their_mean_size": 8.0}}}, {"quantity": "the reaction energy, in eV", "methods_and_checks": ["Plane-wave PAW DFT on slabs in the DFT code, with no zero-point terms. A learned potential proposed the structures, r²SCAN+rVV10 converged them, and any other method is a single point on those. This sort of step missed our check against measurements. Against 3 measured activation energies of hydrides' and HCl's sticking on Si(001) and Ge(001), with zero-point terms added and the lowest of our mechanisms for each, r²SCAN+rVV10 was off by 0.33 eV on average (98% of their mean size), and too low in each. On the same structures the error was 0.26 eV (77%) in HSE06-D3(BJ), 0.21 eV (62%) in rev-vdW-DF2, 0.19 eV (57%) in RPBE. An apparent activation energy of sticking is only a rough measure of the saddle's energy from the gas. RPBE has no dispersion term, so can put a state that dispersion binds, as it does a large adsorbed molecule, far too high. The methods' agreement is therefore also counted without it. A value “on a cluster” is a hybrid's on the slab, corrected to the named method on a cluster that is cut from it, and so isn't independent of that hybrid's."], "members": [{"member": "(000-1) with bilayer steps, at an atom of a step's edge and a top atom bonded to it (bare Si and bare C)", "r²SCAN+rVV10": -4.08, "HSE06-D3(BJ)": -4.2, "rev-vdW-DF2": -3.88, "RPBE": -3.03, "ωB97M-V on a cluster": -4.22}, {"member": "(0001) with bilayer steps, at an atom of a step's edge and a top atom bonded to it (bare C and bare Si)", "r²SCAN+rVV10": -3.74, "HSE06-D3(BJ)": -3.87, "rev-vdW-DF2": -3.53, "RPBE": -2.68, "ωB97M-V on a cluster": -3.89}], "agreement": {"margin": 0.03, "all methods but RPBE and ωB97M-V on a cluster": {"on_each_member's_sign": {"agree": 2, "disagree": 0}, "on_each_pair's_order": {"agree": 1, "disagree": 0}}, "all methods": {"on_each_member's_sign": {"agree": 2, "disagree": 0}, "on_each_pair's_order": {"agree": 1, "disagree": 0}}, "HSE06-D3(BJ) against r²SCAN+rVV10": {"on_each_member's_sign": {"agree": 2, "disagree": 0}, "on_each_pair's_order": {"agree": 1, "disagree": 0}, "mean_difference": -0.125, "mean_absolute_difference_as_percent_of_the_mean_size": 3.2, "mean_absolute_difference_in_changes_between_members_as_percent_of_their_mean_size": 2.9}, "rev-vdW-DF2 against r²SCAN+rVV10": {"on_each_member's_sign": {"agree": 2, "disagree": 0}, "on_each_pair's_order": {"agree": 1, "disagree": 0}, "mean_difference": 0.205, "mean_absolute_difference_as_percent_of_the_mean_size": 5.2, "mean_absolute_difference_in_changes_between_members_as_percent_of_their_mean_size": 2.9}, "RPBE against r²SCAN+rVV10": {"on_each_member's_sign": {"agree": 2, "disagree": 0}, "on_each_pair's_order": {"agree": 1, "disagree": 0}, "mean_difference": 1.06, "mean_absolute_difference_as_percent_of_the_mean_size": 27.0, "mean_absolute_difference_in_changes_between_members_as_percent_of_their_mean_size": 2.9}, "ωB97M-V on a cluster against r²SCAN+rVV10": {"on_each_member's_sign": {"agree": 2, "disagree": 0}, "on_each_pair's_order": {"agree": 1, "disagree": 0}, "mean_difference": -0.145, "mean_absolute_difference_as_percent_of_the_mean_size": 3.7, "mean_absolute_difference_in_changes_between_members_as_percent_of_their_mean_size": 2.9}}}]}